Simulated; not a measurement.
{"formula": "C38H38O4", "space_group": "P-1", "property": "orbital make-up of the electronic states", "method": {"name": "r²SCAN+rVV10, with Löwdin's projections of the states", "program": "our DFT code", "known_error": "In our tests on 61 crystals, our DFT code and VASP agreed within 0.05 eV on a centre and 1 point on a share nine times in ten, but another choice of orbitals often changes a share by 10 to 60% of itself, and typically moves a centre by 0.1 eV, or by 0.3 for an early metal's d and 0.7 for a metal's p."}, "notes": ["Our DFT code projects the states on free atoms' orbitals, made orthogonal by Löwdin's method, and our own script averages over energy, so counts and shares are approximate.", "A shell's centre is the mean energy of the middle 80% of its filled states, over all its element's atoms, and its marks are the means around their 10% and 90% points. Its count includes its share of the bonds, so a formally empty shell has one too.", "What a shell has below the lowest energy that is counted, as in the 2s bands of N, O and F, is left out, so its count can be short.", "Energies are from the valence-band top, and states are counted down to −12 eV. A shell may have gaps between its marks, so its centre is a mean and needn't be a level. Weight in a distant band can pull a mark far out, and the centre too.", "The shares of the highest filled and the lowest empty state are means over any states that are degenerate with them. Those within 0.3 eV can differ, since a flatter band nearby can outweigh that state.", "The rest of the states lies in shells that aren't named, such as most elements' outer s, or in no orbital, as between the atoms.", "The remaining notes are on the crystal's structure and ground state.", "In a crystal of molecules, the gap in r²SCAN+rVV10 was typically 35 to 45% narrower than by G₀W₀ in our tests."], "structure": {"cell": {"a": 8.192, "b": 9.054, "c": 10.118, "alpha": 96.92, "beta": 96.01, "gamma": 106.04}, "sites": [["C", "2i", -0.0019, 0.4384, 0.1644], ["C", "2i", -0.0004, 0.8947, 0.3886], ["C", "2i", 0.0067, 0.7127, 0.8163], ["C", "2i", 0.0773, 0.1569, 0.5028], ["C", "2i", 0.0776, 0.0527, 0.3898], ["C", "2i", 0.141, 0.2624, 0.2432], ["C", "2i", 0.1466, 0.562, 0.2076], ["C", "2i", 0.1692, 0.1097, 0.2741], ["C", "2i", 0.2925, 0.3856, 0.2839], ["C", "2i", 0.2951, 0.5368, 0.2688], ["C", "2i", 0.2908, 0.7001, 0.5983], ["C", "2i", 0.3076, 0.3439, 0.9151], ["C", "2i", 0.3576, 0.1944, 0.8953], ["C", "2i", 0.3626, 0.1599, 0.3193], ["C", "2i", 0.3581, 0.8613, 0.6127], ["C", "2i", 0.3959, 0.6071, 0.6268], ["C", "2i", 0.43, 0.3219, 0.3308], ["C", "2i", 0.4666, 0.0674, 0.3467], ["C", "2i", 0.4711, 0.7925, 0.0244], ["H", "2i", 0.0012, 0.8116, 0.3031], ["H", "2i", 0.1154, 0.5408, 0.8849], ["H", "2i", 0.1237, 0.8078, 0.8483], ["H", "2i", 0.1164, 0.0641, 0.8912], ["H", "2i", 0.1359, 0.2806, 0.5053], ["H", "2i", 0.1479, 0.6786, 0.1911], ["H", "2i", 0.1744, 0.0243, 0.0872], ["H", "2i", 0.1545, 0.6469, 0.5656], ["H", "2i", 0.1795, 0.3264, 0.8612], ["H", "2i", 0.2735, 0.9314, 0.5914], ["H", "2i", 0.306, 0.3814, 0.0215], ["H", "2i", 0.3427, 0.4819, 0.6174], ["H", "2i", 0.3621, 0.1616, 0.7877], ["H", "2i", 0.3975, 0.4369, 0.877], ["H", "2i", 0.4108, 0.6332, 0.3022], ["H", "2i", 0.3726, 0.6938, 0.0469], ["H", "2i", 0.4131, 0.9421, 0.3369], ["H", "2i", 0.4322, 0.8973, 0.0482], ["H", "2i", 0.4781, 0.7738, 0.9166], ["O", "2i", 0.1153, 0.9871, 0.1625], ["O", "2i", 0.2307, 0.0701, 0.9357]], "relaxed_in": "r²SCAN+rVV10", "starting_structure": "a measured one from the Crystallography Open Database"}, "values": {"filled_shells": {"C 2p": {"electrons_per_atom": 2.8, "centre_eV": -4.7, "lower_mark_eV": -9.1, "upper_mark_eV": -1.2}, "H 1s": {"electrons_per_atom": 0.7, "centre_eV": -5.45, "lower_mark_eV": -9.5, "upper_mark_eV": -2.9}, "O 2p": {"electrons_per_atom": 4.7, "centre_eV": -4.18, "lower_mark_eV": -8.6, "upper_mark_eV": -1.2}}, "shares_within_0.3_eV_of_the_valence_band_top_percent": {"C 2p": 98, "O 2p": 2, "the rest": 1}, "shares_within_0.3_eV_of_the_conduction_band_bottom_percent": {"C 2p": 93, "O 2p": 1, "H 1s": 1, "the rest": 5}, "shares_of_the_highest_filled_state_percent": {"C 2p": 99, "O 2p": 1}, "shares_of_the_lowest_empty_state_percent": {"C 2p": 93, "H 1s": 1, "the rest": 6}}, "ground_state": {"method": "r²SCAN+rVV10", "program": "our DFT code", "energy_above_hull_meV_per_atom": 144, "magnetic_order": "none"}, "notes_on_the_results": {"notes": ["The remaining notes are on the crystal's structure and ground state.", "Its volume ends 6% smaller than in the measured structure from which it began. The calculation leaves out thermal and zero-point expansion."]}, "run_times": {"this_property": ["Our DFT code, r²SCAN+rVV10 single point with density of states (80 atoms, 36 k-points, 294-point k-mesh for the density of states): 3.4 min on 16 vCPUs (AMD EPYC)."]}}